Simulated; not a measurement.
{"series": "Ca through openings in monolayer 1T-TiS₂", "what_changes": "the opening", "about": "These values are gathered from the members' own records, and the series may have further members that aren't given here. A pair of members is compared in the methods that have both. The methods disagree on it if two put it in opposite orders, each by more than any stated margin, and it's otherwise too close to tell if one is within that margin. Signs are counted likewise. A percentage is null where the mean size is within the margin. Agreement between methods doesn't show that they're right.", "quantities": [{"quantity": "the barrier for one neutral atom to pass through, from where it lands on the upper face (0 where it falls into the opening; a low one can hide a deep trap, as it leaves out the energy to get away), in eV", "methods_and_checks": ["Plane-wave PAW DFT in our DFT code, on a neutral, free-standing sheet. r²SCAN+rVV10 (in TaS₂ and NbS₂, rev-vdW-DF2) relaxed the minima and paths, which the learned potential PET-MAD-S 1.6 proposed, and the other functionals are single points at its structures. The barriers are unchecked, as we found no measured one for a metal's passage through a known opening. Against related measurements, mostly on supported sheets or bulk crystals, r²SCAN+rVV10 missed two of our marks. Taking a top under the free atom's energy plus 0.3 eV as passable, it gave 4 of 5 reported outcomes (3 of them inferred with DFT's help), but not the only one that was blocked, Au at bilayer silica. For K on graphene it gave a binding 46% (0.46 eV) stronger, and a height just over 7% lower, than those on graphite, against marks of 25% and 7%. It met our marks on 6 bond lengths in graphene's holes (1.2% off on average; 4 are EXAFS fits of N-doped carbon powders) and on adatoms' sites and magnetism (5 of 6 right, but not Co's site). The search can miss a lower path or minimum. A second one, with other random starts and twice the effort, moved 5 of 58 random cases' barriers by over 0.1 eV: one down by 0.4 eV (53%), and four up by 8 to 14%. Another learned potential led DFT to a barrier over 0.1 eV lower in 2 of 27 (by 4 to 5%), and to such a deeper minimum in 1 of 28 (by 7% of its binding). Cells about twice as large moved 10 barriers by 0.05 eV on average (1.5% of their mean, but 45% of the smallest), and their binding energies by up to 7%, though the cases that depend most on the k-mesh weren't among them. In 4 cases VASP, on the same structures, differed by up to 0.02 eV in the barrier (at most 8%) and up to 0.13 eV in the binding energy (29% of that one)."], "members": [{"member": "no defect", "r²SCAN+rVV10": 4.52, "HSE06+rVV10": 4.22, "rev-vdW-DF2": 4.26, "RPBE": 3.94}, {"member": "one S vacancy in the upper face", "r²SCAN+rVV10": 2.17, "HSE06+rVV10": 1.84, "rev-vdW-DF2": 2.01, "RPBE": 2.08}]}, {"quantity": "the atom's binding energy in the deepest minimum that was found at the opening with the sheet's atoms in their places, from the free atom (positive where it binds), in eV", "methods_and_checks": ["Plane-wave PAW DFT in our DFT code, on a neutral, free-standing sheet. r²SCAN+rVV10 (in TaS₂ and NbS₂, rev-vdW-DF2) relaxed the minima and paths, which the learned potential PET-MAD-S 1.6 proposed, and the other functionals are single points at its structures. The barriers are unchecked, as we found no measured one for a metal's passage through a known opening. Against related measurements, mostly on supported sheets or bulk crystals, r²SCAN+rVV10 missed two of our marks. Taking a top under the free atom's energy plus 0.3 eV as passable, it gave 4 of 5 reported outcomes (3 of them inferred with DFT's help), but not the only one that was blocked, Au at bilayer silica. For K on graphene it gave a binding 46% (0.46 eV) stronger, and a height just over 7% lower, than those on graphite, against marks of 25% and 7%. It met our marks on 6 bond lengths in graphene's holes (1.2% off on average; 4 are EXAFS fits of N-doped carbon powders) and on adatoms' sites and magnetism (5 of 6 right, but not Co's site). The search can miss a lower path or minimum. A second one, with other random starts and twice the effort, moved 5 of 58 random cases' barriers by over 0.1 eV: one down by 0.4 eV (53%), and four up by 8 to 14%. Another learned potential led DFT to a barrier over 0.1 eV lower in 2 of 27 (by 4 to 5%), and to such a deeper minimum in 1 of 28 (by 7% of its binding). Cells about twice as large moved 10 barriers by 0.05 eV on average (1.5% of their mean, but 45% of the smallest), and their binding energies by up to 7%, though the cases that depend most on the k-mesh weren't among them. In 4 cases VASP, on the same structures, differed by up to 0.02 eV in the barrier (at most 8%) and up to 0.13 eV in the binding energy (29% of that one)."], "members": [{"member": "no defect", "r²SCAN+rVV10": 5.01, "HSE06+rVV10": 4.36, "rev-vdW-DF2": 4.6, "RPBE": 4.12}, {"member": "one S vacancy in the upper face", "r²SCAN+rVV10": 4.78, "HSE06+rVV10": 4.36, "rev-vdW-DF2": 4.31, "RPBE": 3.87}]}]}